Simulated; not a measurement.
{"formula": "Ag2Sb2S5", "space_group": "P-1", "property": "refractive index and optical absorption", "method": {"name": "r²SCAN by independent particles, moved to HSE06's gap, without excitons, local fields, phonons or spin–orbit coupling", "program": "dft", "known_error": "In our tests on 54 crystals with direct gaps over 1.2 eV, it missed the refractive index measured below the gap by 3% on average, while Abbe numbers were about a quarter too high, and absorption near the edge was often only half the measured."}, "notes": ["If p, d or f levels of Sb form a band edge, spin–orbit coupling mixes them, which can brighten a weak or forbidden transition, though not one that parity forbids, and can shrink the spread between polarisations.", "The onsets share the error of HSE06's gap. In our tests on 80 compounds of Cu or Ag, HSE06 missed the measured gap by 0.35 eV on average, and was usually too narrow.", "Coordinates of k are in the reciprocal axes of the conventional cell.", "The remaining notes are on the crystal's structure and ground state.", "r²SCAN puts Cu's and Ag's filled d levels too high, so such a compound's gap is typically 0.6 to 1.1 eV too narrow, and can close."], "caution": "Some of these results are doubtful; see the notes after them.", "values": {"refractive_index_at_long_wavelengths": 3.11, "electronic_permittivity": 9.84, "refractive_index_at_589_nm": 4.08, "refractive_index_at_589_nm_by_polarisation": {"at 40° from a": 3.17, "at 45° from c": 3.56, "at 54° from b": 5.5}, "birefringence_at_long_wavelengths": 1.026, "birefringence_at_589_nm": 2.335, "abbe_number": null, "onset_of_direct_absorption_at_1_per_μm_eV": 1.85, "onset_above_band_gap_eV": 0.76, "onset_of_direct_absorption_at_10_per_μm_eV": 2.02, "direct_absorption_at_589_nm_per_μm": 18, "efficiency_of_an_ideal_solar_cell_0.5_μm_thick_by_direct_absorption_percent": 13.8}, "structure": {"cell": {"a": 4.343, "b": 7.182, "c": 8.009, "alpha": 107.71, "beta": 100.53, "gamma": 104.02}, "sites": [["Ag", "2i", 0.48, 0.062, 0.8281], ["Sb", "2i", 0.167, 0.3876, 0.2743], ["S", "1a", 0, 0, 0], ["S", "2i", 0.4615, 0.7437, 0.5547], ["S", "2i", 0.4261, 0.4119, 0.8597]], "relaxed_in": "r²SCAN", "starting_structure": "a calculated one from the Alexandria database"}, "ground_state": {"method": "r²SCAN", "program": "dft", "energy_above_hull_meV_per_atom": 100, "magnetic_order": "none"}, "notes_on_the_results": {"notes": ["Every transition is moved up by 0.50 eV, which makes the least direct gap 1.70 eV, as in HSE06. The band gap in HSE06 is 1.10 eV, and without phonons nothing is absorbed between the two.", "The transition across r²SCAN's least direct gap, at the zone-boundary point k = (0, 0.5, −0.5), is weak: its Kane energy 2|p|²/m is 0.18 eV, as a mean over polarisations. The first transition at that point whose mean Kane energy is 1 eV or more lies 1.22 eV higher.", "Some polarisation reaches 1 per μm at 1.83 eV, and at 1.94 eV all of them do, a spread of 0.11 eV. The first polarisation lies at 55° from b and the last at 19° from a, 90° apart.", "Up to 9 eV, the mean ε₂, smoothed by 0.1 eV, has a peak of 13 at 2.9 eV.", "Light of 589 nm lies above the direct gap, so the index there is the real part of a complex one, which we haven't tested and which can change fast with the wavelength. The mean index doesn't rise from 656 nm to 486, where it is 3.99 and 3.71, so it has no Abbe number.", "The mean indices, the absorption, its onsets and the efficiency are from n and k averaged over the three principal polarisations, whose permittivities are the eigenvalues of the complex tensor. The electronic permittivity is the mean of those eigenvalues in the static limit, and so needn't be the mean index squared. At 589 nm the three polarisations have indices of 3.18, 3.56 and 5.50, and coefficients 4πk/λ of 4.8, 6.6 and 41 per μm. The onsets that are given for single polarisations are for linear ones, which needn't be these. Where the polarisations differ much, a real film or powder can be far from their mean, depending on its grains' size and orientation.", "Sunlight (AM1.5G) offers 44.3 mA/cm² above the band gap of 1.10 eV, of which a film 500 nm thick on a mirror, with no reflection at its front, absorbs 19.2 by direct transitions. With only the radiative loss of a perfect absorber with that gap, a film's efficiency would be 13.8%. With so indirect a gap a real film also absorbs with a phonon's help, as silicon does, and could be far more efficient.", "Spin–orbit coupling, which is left out, narrows the least direct gap by 0.06 eV, and may move the onsets by as much."]}, "run_times": {"this_property": ["HSE06 single point with band energies (9 atoms, 72 k-points, bands at 5 k-points): 25 s on 16 vCPUs (AMD EPYC).", "HSE06 single point (9 atoms, 72 k-points): 17 s on 16 vCPUs (AMD EPYC).", "r²SCAN single point with independent-particle optics (9 atoms, 160 k-points, 90 bands, k·p interpolation between the k-points): 26 s on 16 vCPUs (AMD EPYC).", "r²SCAN single point with independent-particle optics (9 atoms, 160 k-points, 1 k-point for the optics, 14 empty bands): 12 s on 16 vCPUs (AMD EPYC).", "Together these used 21 vCPU-minutes."]}}